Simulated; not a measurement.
{"formula": "BaRuO3", "space_group": "R-3m", "property": "relaxed structure and ground state", "method": {"name": "vdW-DF3-opt2", "program": "VASP 6.6.1", "in_general": "The crystal is relaxed with density functional theory in VASP, a plane-wave PAW code, using vdW-DF3-opt2, a nonlocal van der Waals functional, with spin. DFT starts from a learned potential's guess (PET-MAD or PET-OMat) where that lies near the starting structure, and from the starting structure too where the guess goes far. A few collinear magnetic orders are tried wherever a moment survives, and the relaxation keeps the starting symmetry unless such an order lowers it. All this is at 0 K, for perfectly ordered crystals, without zero-point energy, spin–orbit coupling or a Hubbard U. VASP gives the energies, forces and stresses, and our own optimiser moves the atoms and the cell, with the stress corrected for the finite cutoff.", "caveats": ["The ground state's runs didn't search the filling of the open d or f shell, so a state of lower energy, perhaps with a gap, may have been missed."]}, "values": {"volume_Å3_per_atom": 13.63, "density_g_per_cm3": 6.98, "formation_energy_eV_per_atom": -2.04, "band_gap_eV": 0.0, "magnetic_order": "antiferromagnetic", "net_spin_moment_μB_per_formula_unit": 0.0, "largest_atomic_spin_moment_μB": 0.22}, "structure": {"cell": {"a": 5.725, "c": 21.608}, "sites": [["Ba", "3a", 0, 0, 0], ["Ba", "6c", 0, 0, 0.2185], ["Ru", "3b", 0, 0, 0.5], ["Ru", "6c", 0, 0, 0.383], ["O", "9e", 0.5, 0, 0], ["O", "18h", 0.1572, 0.8428, 0.5587]], "relaxed_in": "vdW-DF3-opt2", "starting_structure": "a calculated one from the Materials Project", "before_relaxation": {"space_group": "R-3m", "cell": {"a": 5.795, "c": 21.589}, "sites": [["Ba", "3a", 0, 0, 0], ["Ba", "6c", 0, 0, 0.2179], ["Ru", "3b", 0, 0, 0.5], ["Ru", "6c", 0, 0, 0.3831], ["O", "9e", 0.5, 0, 0], ["O", "18h", 0.156, 0.844, 0.5585]]}}, "notes_on_the_results": {"notes": ["Relaxed BaRuO₃: space group R-3m, 15 atoms in the primitive cell, 13.63 Å³ per atom, 6.98 g/cm³", "Neighbours: Ba1 has 12 O (6 at 2.86 and 6 at 2.91 Å) [BaO₁₂ cuboctahedron]. Ba2 has 12 O (6 at 2.87, 3 at 2.96 and 3 at 2.98 Å) [BaO₁₂ anticuboctahedron]. Ru1 has 6 O at 2.01 Å and 2 Ru at 2.53 Å [RuO₆ octahedron, angles 84 to 96°]. Ru2 has 6 O (3 at 1.97 and 3 at 2.00 Å) and 1 Ru at 2.53 Å [RuO₆ octahedron, angles 85 to 93°]. O1 has 2 Ru at 1.97 Å (180° apart) and 4 Ba (2 at 2.86 and 2 at 2.98 Å). O2 has 2 Ru at 2.00 and 2.01 Å (78° apart) and 4 Ba (2 at 2.87, 1 at 2.91 and 1 at 2.96 Å). The shortest Ba–Ru distance is 3.47 Å and Ba–Ba 3.99 Å.", "Formation energy: −2.040 eV per atom, from bcc Ba (space group Im-3m), hcp Ru (space group P6_3/mmc) and O₂ molecules.", "Magnetism: undecided, since the lowest states are too close to rank with confidence. The results here are for one of them, which is antiferromagnetic, with no net moment. Spins are opposed in all of the Ru2–Ru2 pairs at 3.94 Å and in all at 5.06 Å. The spins form alternating (001) layers, 2.1 to 5.1 Å apart. The pairs that O bridges at over 140° are Ru–O–Ru at 3.94 Å (180°), all opposed. The moments within atomic spheres, whose radii are about 0.4 of each atom's shortest bond and so grow with it, are Ru2 ±0.21 μB.", "This is the lowest state found from ten collinear starts. On the structure relaxed from parallel spins, rougher runs with fewer k-points give the states these energies in meV per magnetic atom, by the share of pairs that are opposed: this order (all of Ru2–Ru2 at 3.94 Å), −1.8; no moments, 0. With the full k-points, and relaxed only where that promised a gain, this state lies 0.6 meV per magnetic atom below the state without moments. Relaxing this order promised next to no gain, so its structure is the one to which the parallel start relaxed. The atoms that count as magnetic here are 2/3 of the Ru.", "Band gap (vdW-DF3-opt2): none, so it is a metal. The density of states at the Fermi level, averaged over about 0.1 eV, is 0.44 per eV per atom."]}, "run_times": {"this_calculation": ["VASP, vdW-DF3-opt2 single point, 23 runs: from 49 s (15 atoms, 98 k-points, light settings) to 9.5 min (30 atoms, 64 k-points, spin-polarised, light settings) on 32 vCPUs, summing to 76 min.", "The learned potential PET-OMat, finite-difference Hessian to precondition DFT's relaxation, 2 runs (15 atoms): 11 to 12 s each on 4 vCPUs (Intel Xeon).", "VASP, vdW-DF3-opt2 relaxation, 2 runs (15 atoms, 108 k-points, spin-polarised, 4 steps): 6.0 to 6.2 min each on 32 vCPUs (AMD EPYC).", "VASP, vdW-DF3-opt2 single point with band energies (15 atoms, 245 k-points, bands at 90 k-points, spin-polarised): 6.7 min on 32 vCPUs (AMD EPYC).", "Together these used 51 vCPU-hours."]}}